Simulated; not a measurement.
{"formula": "Ta2O5", "space_group": "Pmmn", "property": "effective masses", "method": {"name": "r²SCAN without spin–orbit coupling or phonons, as the bare bands' conductivity masses, averaged over each edge's carriers at 300 K", "program": "The DFT code and BoltzTraP2 26.3.1", "known_error": "In our tests against HSE06 with spin–orbit coupling, r²SCAN's mean masses were 8% off for the electrons of 12 semiconductors and 13% off for the holes of nine, which were mostly too light."}, "notes": ["A carrier's mass is the harmonic mean over directions.", "The distance to the next band is the least at one k-point, among the states within 0.1 eV of the edge.", "Coordinates of k are in the reciprocal axes of the conventional cell.", "The remaining notes are on the crystal's structure and ground state.", "The gap in r²SCAN is typically 20 to 30% too narrow, by our tests."], "caution": "The crystal's structure or ground state is in some doubt; see the notes after the results.", "structure": {"origin_choice": 2, "cell": {"a": 3.837, "b": 13.004, "c": 3.876}, "sites": [["Ta", "4e", 0.25, 0.1041, 0.0299], ["O", "2a", 0.25, 0.25, 0.0062], ["O", "4e", 0.25, 0.1008, 0.5095], ["O", "4e", 0.25, 0.5649, 0.9973]], "relaxed_in": "r²SCAN", "starting_structure": "a calculated one from the Materials Project"}, "values": {"electron_mass_mₑ": 0.5, "electron_masses_by_direction_mₑ": {"along c": 0.3, "along a": 0.4, "along b": 8.6}, "electron_density_of_states_mass_mₑ": 0.96, "effective_density_of_conduction_states_at_300_K_per_cm3": 2.3e+19, "conduction_bottom_at": "Γ", "distance_to_the_next_conduction_band_eV": 0.0, "hole_mass_mₑ": 2.4, "hole_masses_by_direction_mₑ": {"along c": 1.3, "along a": 2.4, "along b": 24}, "hole_density_of_states_mass_mₑ": 4.9, "effective_density_of_valence_states_at_300_K_per_cm3": 2.7e+20, "valence_top_at": "zone-boundary point k = (0.5, 0.5, 0.5)", "distance_to_the_next_valence_band_eV": 0.0}, "ground_state": {"method": "r²SCAN", "program": "dft", "energy_above_hull_meV_per_atom": 14, "magnetic_order": "none"}, "notes_on_the_results": {"notes": ["Two bands meet at the valence top.", "The remaining notes are on the crystal's structure and ground state.", "The crystal lies 14 meV per atom above another structure of this formula, one built by analogy with a form of Nb₂O₅, in space group C2/c."]}, "run_times": {"this_property": ["r²SCAN single point with band energies, 2 runs (14 atoms, 50 k-points): 6 s (bands at 1 k-point) and 12 s (bands at 66 k-points) on 4 vCPUs (AMD EPYC).", "r²SCAN single point with band energies, 5 runs (14 atoms, 50 k-points): from 10 s (bands at 253 k-points) to 15 s (bands at 320 k-points) on 16 vCPUs (AMD EPYC), summing to 62 s.", "BoltzTraP2, band interpolation and Boltzmann transport (14 atoms, 8 bands, 784 irreducible k-points): 27 s on 4 vCPUs (AMD EPYC).", "Together these used 20 vCPU-minutes."]}}